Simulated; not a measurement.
{"formula": "NaSH", "space_group": "P2_1/m", "property": "spin–orbit splittings at the band edges", "method": {"name": "r²SCAN with spin–orbit coupling", "program": "dft", "known_error": "In our tests on 11 semiconductors with no atom heavier than tellurium, r²SCAN's split-off energies were typically 5% under the measured ones (in Carrier and Wei, arXiv:cond-mat/0403409), while its gaps are usually too narrow, and its spin splittings have had only one test against measurement (Sakano et al., arXiv:1205.3005)."}, "notes": ["The bands, and so the gap, were made self-consistent with spin–orbit coupling, with no atom moved.", "The crystal has an inversion, which with time reversal keeps every level twofold, so no band's spins are split.", "The remaining notes are on the crystal's structure and ground state.", "The gap in r²SCAN is typically 20 to 30% too narrow, by our tests."], "values": {"r²SCAN_gap_without_the_coupling_eV": 3.97, "r²SCAN_gap_with_the_coupling_eV": 3.95, "valence_top_at": "Γ", "conduction_bottom_at": "Γ", "valence_spin_splitting_meV": 0, "valence_spin_splitting_coefficient_α_eV_Å": 0, "conduction_spin_splitting_meV": 0, "conduction_spin_splitting_coefficient_α_eV_Å": 0}, "structure": {"cell": {"a": 3.916, "b": 4.448, "c": 5.937, "beta": 99.85}, "sites": [["Na", "2e", 0.2374, 0.25, 0.2669], ["H", "2e", 0.5482, 0.25, 0.8965], ["S", "2e", 0.244, 0.25, 0.7513]], "relaxed_in": "r²SCAN", "starting_structure": "a calculated one from the Materials Project"}, "ground_state": {"method": "r²SCAN", "program": "dft", "energy_above_hull_meV_per_atom": 0, "magnetic_order": "none"}, "notes_on_the_results": {"notes": ["Without the coupling, neither edge is a threefold level that lies clear of the other bands, so no split-off energy is given."]}, "run_times": {"this_property": ["r²SCAN+SOC single point with band energies (6 atoms, 90 k-points, with a search for the band edges over many further k-points): 6 s on 16 vCPUs (AMD EPYC)."]}}